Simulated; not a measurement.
{"formula": "Ag4CdSi2S7", "space_group": "Cc", "property": "point defect", "of": {"defect": "Cd on Ag's site", "site": ["Ag", "4a", 0.0675, 0.2875, 0.3618]}, "method": {"name": "HSE06 supercell at one k-point, with the atoms held where r²SCAN left them after a search in PBEsol, and corrected for its size", "program": "VASP 6.6.1, with our DFT code for the band gap and the permittivities, and pydefect 0.10.1 for the correction"}, "notes": ["Only the nearest neighbours are listed, so longer bonds may be left out.", "A shallow level's depth isn't the hybrid's own, since the model takes its mass and permittivity from the study in r²SCAN.", "The remaining notes are on the crystal's structure and ground state.", "r²SCAN puts Cu's and Ag's filled d levels too high, so such a compound's gap is typically 0.6 to 1.1 eV too narrow, and can close."], "caution": "Some of these results are doubtful; see the notes after them.", "structure": {"cell": {"a": 17.219, "b": 6.712, "c": 10.566, "beta": 93.35}, "sites": [["Ag", "4a", 0, 0.1034, 0], ["Ag", "4a", 0.0675, 0.2875, 0.3618], ["Ag", "4a", 0.219, 0.3033, 0.077], ["Ag", "4a", 0.2705, 0.1688, 0.46], ["Cd", "4a", 0.426, 0.1659, 0.1719], ["Si", "4a", 0.1362, 0.1856, 0.7157], ["Si", "4a", 0.3457, 0.3276, 0.7883], ["S", "4a", 0.0475, 0.3237, 0.8185], ["S", "4a", 0.1088, 0.1121, 0.1717], ["S", "4a", 0.1591, 0.3472, 0.5535], ["S", "4a", 0.2416, 0.1769, 0.8528], ["S", "4a", 0.3173, 0.3661, 0.2633], ["S", "4a", 0.3861, 0.1952, 0.6218], ["S", "4a", 0.4312, 0.2795, 0.9381]], "relaxed_in": "r²SCAN", "starting_structure": "a guess, made by putting other elements into another crystal's structure, and relaxing or resizing it with learned potentials"}, "values": {"host_band_gap_eV": 2.38, "stable_charges": [1, 0], "transition_levels": [{"charges": "+1/0", "above_valence_band_eV": 2.34, "below_conduction_band_eV": 0.04, "kind": "shallow donor"}]}, "ground_state": {"method": "r²SCAN", "program": "our DFT code", "energy_above_hull_meV_per_atom": 5, "magnetic_order": "none"}, "notes_on_the_results": {"notes": ["Charges from +1 to −1 were calculated, in a supercell of 84 atoms whose images lie 10.6 Å apart. There, at one mean-value k-point, away from Γ, VASP relaxed 13 defect structures with PBEsol, and then, with r²SCAN, the best at each charge that the defect held. A relaxation stops, often at its first step in the second functional, once it is predicted to gain under 4 meV more in the first or 8 meV in the second, and that gain is counted. One that runs out of steps may have up to 50 meV left. The size correction (after Kumagai and Oba) uses a static permittivity of 9.4 to 9.5 by axis. Of three sites it is on the one that is lowest at a charge of +1, by 0.10 and 0.11 eV in PBEsol. Its other charges were started only there, and on another site its levels may differ. Of the four sites that Ag has, only three were calculated.", "VASP then ran HSE06 on three of the defect's structures and on the perfect cell, with the atoms held. Those are the states that were stable in r²SCAN or might become so, and the hybrid hasn't tested any other charge. The valence-band top is the perfect cell's highest level, moved by r²SCAN's step from its k-point to the true top, and the gap of 2.4 eV is HSE06's by our DFT code.", "As the Fermi level rises through the gap, the defect's charge goes from +1 to 0. (+1/0) is shallow: no deeper state of its electron was found, and a hydrogen-like model with a calculated band mass of 0.24 free-electron masses binds it by roughly 0.037 eV. No negative state was found to be stable in the gap (though the crossing (+1/−1) lies only 0.21 eV inside the conduction band).", "Counting from the valence-band top, the study from r²SCAN's energies, in the same gap, has (+1/0) shallow, about 0.037 eV from the conduction-band bottom by a hydrogen-like model.", "At a charge of +1, it has 4 S at 2.49 to 2.59 Å, where Ag had 4 S at 2.47 to 2.67 Å.", "In HSE06 some of the charge is in a band at a charge of 0, so that state is left out.", "At a charge of −1 the extra electrons spread widely from each of the search's usual starting structures that settled in PBEsol, whose conduction band lies too low. So four distorted starting structures were relaxed again at a k-point where that band lies 0.60 eV higher. The lowest structure that kept those electrons localised was relaxed in r²SCAN at the usual k-point, and kept them there too.", "These further numbers aren't settled. A state at a charge of 0 isn't counted, since some of the charge is in a band. If it is counted, then by HSE06's own states, at +1, 0 and −1, (+1/0) lies 0.31 eV inside the conduction band. The energy of so spread an electron depends on the cell. At its one k-point, the perfect crystal's lowest empty level lies 0.58 eV above the conduction-band bottom, and the electron gains up to 0.07 eV by exchange with itself."], "on_the_method": {"known_error": "This sort of defect wasn't checked systematically, but donors' levels deeper than 0.1 eV were 0.3 eV from measured ones on average, and anion vacancies' 0.5 eV."}}, "run_times": {"this_property": ["Our DFT code, r²SCAN single point (28 atoms, 24 k-points): 44 s on 4 vCPUs (AMD EPYC).", "Our DFT code, HSE06 single point with band energies (28 atoms, 30 k-points, bands at 2 k-points): 7.4 min on 32 vCPUs (AMD EPYC).", "Our DFT code, r²SCAN single point with band energies (28 atoms, 36 k-points, bands at 4 k-points): 16 s on 16 vCPUs (AMD EPYC).", "Our DFT code, r²SCAN DFPT Γ-point phonons, permittivity and Born charges with their ground state (28 atoms, 24 k-points, further k-points of its own for the field's response): 5.5 min on 16 vCPUs (AMD EPYC).", "pydefect, finite-size charge corrections, 15 runs: 2 to 3 s each on 4 vCPUs, summing to 35 s.", "Its runs, timed or not, include those on the perfect crystal, and the semilocal search for the defect's structures."]}}